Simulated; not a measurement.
{"film": "RuSi", "face": "CsCl-type RuSi(110)", "precursor": "Ru(Me-amd)2(CO)2", "co_reactants": ["SiH4", "H2"], "abbreviations": {"HMe-amd": "N,N'-dimethylacetamidine, C4H10N2", "Me-amd": "N,N'-dimethylacetamidinate, C4H9N2"}, "about": "A calculated cycle of thermal atomic layer deposition (ALD), in growth on one face of the film itself, so it says nothing of nucleation on another material. Its values are calculated, and use a measurement only where they say so. The precursor and the process may never have been tried, and volatility wasn't calculated. * marks an adsorbed species, (g) a gas and (s) a solid. Formulas show which atoms are joined, and no multiple bonds.", "caveat": "In rev-vdW-DF2's tests of this slab with Cl, CO and an adatom, a finer k-mesh than the energies' moved an energy of adsorption by up to 0.03 eV (1.5%), a wider cell (where the site was the same) by 0.02 eV (1.1%), and more held layers by 0.04 eV (2.2%), where the percentages are of those energies' mean size. The film is taken to be this form of the crystal, though it may grow in another, or be amorphous.", "series": ["Thermal ALD on CsCl-type RuSi(110) with SiH4 and then H2, in which the metal's precursor changes", "Thermal ALD on CsCl-type RuSi(110) from Ru(Me-amd)2(CO)2, in which the co-reactant changes", "Thermal ALD from Ru(Me-amd)2(CO)2 and SiH4 and then H2, in which the film or its face changes"], "conditions": "Ru(Me-amd)2(CO)2 at 10 Pa for 2 s, then SiH4 at 100 Pa for 10 s, then H2 at 100 Pa for 10 s, each followed by 5 s in vacuum.", "method": {"slab": "The slab was cut from the crystal at rev-vdW-DF2's lattice (a = 2.931 Å), and is 6.3 Å thick, with its lowest 50% of atoms held and Ru and Si outermost. In rev-vdW-DF2 it had the lowest surface energy of 8 endings of 5 low-index faces that aren't polar, each in its smallest cell, at chemical potentials midway between those of the film's equilibria with its two neighbouring solids.", "dft": "Plane-wave PAW DFT in our DFT code. Each adsorbed fragment and each step was calculated alone on a slab about 11 to 14 Å wide. Learned potentials proposed poses and paths, and rev-vdW-DF2 gave the structures and the adsorbates' harmonic vibrations. r²SCAN+rVV10, optB88-vdW and RPBE are single points on those. optB88-vdW is close kin to rev-vdW-DF2, so their agreement shows little. RPBE has no dispersion, and can leave a molecule unbound on those structures, which acts as a false barrier to its landing, so its kinetics means little for bulky precursors.", "network": "The steps were listed by rule: the loss of each ligand, the scissions of small fragments, chosen transfers of H and of ligands, and the ways to volatile products. A step outside that list may be faster. A metal complex or silane that any of our cycles doses is taken only in the pose in which it lands, even where a step makes it on the face. Some have a form that is lower by 0.2 to about 2 eV, so such a step can be far too slow. A larger ligand breaks down only by the one or two routes that a rough search with the learned potential PET-MAD found easiest, and takes H in one order. That choice matters: for one Ru precursor, adding other cycles' carbon fragments cut the growth 7 to 600 times, and the precursor's own deposition thousands of times.", "rates": "Harmonic transition-state theory, on the adsorbates' own modes less a saddle's lowest, with those under 50 cm⁻¹ raised to that, and ideal gases with their full entropy. There's no tunnelling, and equivalent paths count once. Diffusion and a molecule's landing in its adsorbed state are assumed to have no barrier. An atom joins or leaves a solid, with no barrier, as a bare adatom. On a flat face a lone one usually lies well above the solid, so the last ligand may leave more easily at a real step or island. A metal atom can also do so with one of the face's O, as at a kink, and in a further run with one halogen. Either can give etching, which may or may not be real. Where DFT's layers of a compound film's own elements, or of Al or Zn, gather into islands, atoms also pass straight between those and the solids, which can speed etching as well as growth, though a step's values are a lone adatom's. Other atoms first have to leave theirs.", "simulation": "Our own mean-field rate equations, with 15 sites a nm² and nothing fitted to measurements, ran from the clean face for up to 100 cycles. Residues can go on building up for thousands, so even a growth that isn't marked as still changing may later fall, or stop. By-products never return, one with a metal, Si or B but no C or H leaves no faster than its vapour pressure in that functional allows (where it isn't also a reactant, and the calculated solids and 100 Pa of O2 can make it up; RPBE's is often many powers of ten above the others', and can give false etching), and the face keeps its structure. In a cycle, residues stay on top and block the face, and a solid that their chemical potentials favour is only noted. The precursor was also run by itself, on the steps that all its cycles on this face share, and once more with its metal's carbides, nitrides, oxides and phosphides free to grow and one atomic layer of the film within reach. Any carbon of its own can also become graphite, with no barrier, in a third such run, and in no other. In those three its own O, and its N except on a nitride, are crowded as its other fragments are. No other solid has a surface of its own, so the model can miss the growth of an oxide that ends a real window. The cycles ended sooner only where they repeated exactly, or were very slow to integrate. Any others are marked as still changing if their deposit varied by over 5% plus 0.005 atoms a nm² in the last 30, unless they swing. A swing's mean can depend on the time steps. The metal and each calculated compound of the film's two elements can grow, with no barrier to nucleation or to mixing, though a bare metal atom reaches a compound only through its pure solid, and one atomic layer of the earlier film can react in each cycle, or in the whole of a reactant's run by itself. Many windows rest on that depth. Si or B that nothing takes up stays adsorbed, so its dose limits itself by assumption. Bare foreign adatoms that are under 1e-20 a site name no solid, unless the face also holds islands of them, or bare carbon chains.", "crowding": "A fragment's binding weakens as in DFT's layers of it, or of one with the same two or more atoms other than H, and steeply beyond the densest, which a small cell can make too sharp for a large ligand. Any other, and NH3, is raised by the layer's spreading pressure times its van der Waals footprint, and if it's volatile by at most its binding. Any attraction in DFT's layers is left out, unless single atoms gather into islands. A gas with a calculated vapour pressure counts as volatile above 1e-4 Pa, a sharp switch that can itself start or stop the growth. Only this cycle's own layers lend their curves, so another cycle on this face may crowd the same fragment differently. A molecule that may lie on top of the layer takes almost no room, so one that evaporates slowly can pile up past a layer. A metal complex's saddle is raised as its reactants are, and any other by the mean of its two sides. There are no hydrogen bonds between unlike species, so NH3 and H2O are hindered too much. In 5678 of our rev-vdW-DF2 calculations of a fragment or a saddle in a layer of another, made after this rule was chosen, the mean rise was 0.52 eV, and 0.80 eV by this rule, whose mean error was 0.50 eV (77% of the rises' mean size). 40% of those layers were of O, CO, Cl or F, and 75% on pure metals. A full layer can jam, since a step's products need their whole size in it, which can give a false lack of growth. Growth can be very sensitive to those sizes: making one residue 7% smaller cut one cycle's a hundredfold, and giving fragments that differ only in H their own sizes, in place of one, moved some onsets by over 200 K, in several functionals alike. The model also assumes that H crowds only H, that bare metal atoms crowd only each other, that a co-reactant's own O, N, halogen, Si, B, Al or Zn species crowd only each other (but for O beside a halide or oxide precursor), and that all the rest crowd each other. In DFT's layers those groups do crowd each other. The assumption stands in for a real layer's defects and for reactions on top of it, so the groups' amounts can add up to more than a real face holds. One further run has a single group. Where a layer was calculated in two cells, and its lone fragment binds more strongly in the wider one than in the narrower, that gain is left out, as is any smaller repulsion."}, "checks_against_measurements": ["This model missed our pass mark against published processes (70% of each outcome right, and temperatures within 50 K, better than guessing their median and 75% in order). So did an earlier version, whose cases guided its changes. It ran at its own doses, on flat faces, and is fitted to no case, but wasn't built blind to any. Growth counted, self-limited or not, at any temperature that the paper tried, unless one foreign solid stayed favoured. The figures are rev-vdW-DF2's. Its new cases are too few for a pass. Of 6 processes that grew the metal, it grew it in 3, but all of those are just old cases with one more dose. In 6 that grew an oxide or a nitride, it grew no metal, but nothing else either. For 7 precursors, its temperatures of decomposition were a mean 219 K from the published ones (42% of the absolute temperature; +162 K with its sign), or 120 K (23%; +40 K) if their carbon can become graphite, against 85 K for guessing their median. Many of the published ones are only upper bounds, and one is disputed. On the old cases, which are no test of the changes, it grew the metal in 19 of the 24 that did (RPBE in 4, and rev-vdW-DF2 in 2 if every adsorbate crowds every other), and wrongly in 3 of the 11 that didn't. It was off by 78 K (16%; +58 K) in 18 lowest reported temperatures of growth, against 47 K for guessing, and by 267 K (50%; +255 K) in 8 of decomposition, or 126 K (24%; +37 K) with graphite, against 86 K. Temperatures outside 50 to 650 °C count as those ends, and without graphite 9 of the 15 precursors didn't decompose below 650 °C. Most of the processes that grew the metal burn the ligands of Ru, Rh or Ir, and none confirms the model's growth from a chloride, or of a silicide or an aluminide.", "Against the tabulated enthalpies of 26 whole reactions of 12 precursors (halides, carbonyls and RuO₄), for each molecule of precursor, the mean absolute error was 1.57 eV (47% of the mean size) in rev-vdW-DF2, 1.59 (47%) in r²SCAN+rVV10, 1.94 (57%) in optB88-vdW and 1.76 (52%) in RPBE. Every one was too far uphill in every method, so the methods' spread doesn't show this error. VASP repeated three of them in all but RPBE, and was a further 0.05 to 0.36 eV uphill (2% to 13% of the error). In rev-vdW-DF2, 93 differences between them of over 0.3 eV (5.1 on average) were 15% off, and 95% had the right sign. So rev-vdW-DF2 missed our pass mark (0.5 eV and 15%). For 3 that burn two precursors' ligands, the mean absolute error was 5.53 eV (8.9% of the mean size) in rev-vdW-DF2, 4.46 (7.1%) in r²SCAN+rVV10, 5.67 (9.1%) in optB88-vdW and 4.88 (7.8%) in RPBE. So rev-vdW-DF2 missed our pass mark (the same).", "Against 15 barriers of small molecules on Ru, Rh, Ir and NiAl, derived from measurements (three are those of functionals that match molecular beams, one of them RPBE), the mean absolute error was 0.41 eV (46% of the mean size) in rev-vdW-DF2, 0.50 (55%) in r²SCAN+rVV10, 0.35 (39%) in optB88-vdW and 0.16 (18%) in RPBE. On average rev-vdW-DF2 put the 7 from the gas 0.56 eV (77%) too low, the 5 splittings on the surface 0.29 eV (31%) too low and the 3 recombinations 0.28 eV (22%) too high. In rev-vdW-DF2, 29 differences between them of over 0.2 eV (0.87 on average) were 58% off, and 86% had the right sign. So rev-vdW-DF2 missed our pass mark (0.2 eV and 25%, with differences under 50% off and 85% right in sign). RPBE met it. Trends between faces are barely tested. No measured case had a halogen, a precursor or a large ligand, or was on Mo or a silicide.", "Against 9 binding energies of H, O and small molecules on Ru, Rh and Ir, derived from measurements, the mean absolute error was 0.33 eV (29% of the mean size) in rev-vdW-DF2, 0.49 (43%) in r²SCAN+rVV10, 0.33 (29%) in optB88-vdW and 0.29 (25%) in RPBE. In rev-vdW-DF2, all of them were too strong. RPBE's error is mostly that of NH₃ and two alkanes, which it binds too weakly or not at all. In rev-vdW-DF2, 7 differences between them of over 0.2 eV (0.61 on average) were 25% off, and 100% had the right sign. So rev-vdW-DF2 missed our pass mark (0.2 eV and 25%, with differences under 50% off and 85% right in sign). Trends between faces are barely tested. No measured case had a halogen, a precursor or a large ligand, or was on Mo or a compound."], "this_network": {"fragments": 78, "steps": {"with a saddle": 124, "with no saddle on their lowest proposed path": 3, "with an estimated top": 3}, "layers": 21}, "how_steps_are_given": "Each functional's list is the reaction energy and the barrier (electronic, in eV), and log10 of the rate constant per second at 200, 300 and 400 °C. All are for the bare face, and count from reactants that lie apart, so crowding changes them. A rate is the constant times each reactant's coverage, and a landing's is for one site at its dose's pressure. The bonds and the prefactor are rev-vdW-DF2's, and the prefactor goes with the electronic barrier at 300 °C. The lists of fastest steps rank only scissions, chosen transfers and desorption, and not additions or most other reverse steps, which may be faster.", "cycle": {"simulation": "rev-vdW-DF2's at 325 °C", "outcome": "self-limited growth, off the film's composition, with solid Si3N4 favoured", "its last cycle's balance for each Ru atom, to two figures, without traces but with side reactions, which an endless supply of gas can make huge": "Ru(Me-amd)2(CO)2(g) + 1.5 SiH4(g) → 0.5 Ru2Si3(s) + 0.9 CH3NCCH2(g) + 1.8 C2H4(g) + 0.25 C2H2(g) + 1.2 HCN(g) + 2 CO(g) + 2.5 H2(g) + 1.9 NH3(g)", "route": "One closed route along that cycle's net flows, for one unit of Ru2Si3. Others run beside it, so its net reaction needn't be the balance. On balance this route takes up no H2.", "net": {"reaction": "2 Ru(Me-amd)2(CO)2(g) + 3 SiH4(g) → Ru2Si3(s) + 4 CH3NCCH2(g) + 2 C2H4(g) + 4 CO(g) + 4 H2(g) + 4 NH3(g)", "electronic energy, and free energy at 200, 300 and 400 °C with each gas at 1 bar, in eV": {"rev-vdW-DF2": [6.24, -3.42, -5.29, -7.15], "r²SCAN+rVV10": [6.76, -2.9, -4.77, -6.63], "optB88-vdW": [6.79, -2.88, -4.74, -6.61], "RPBE": [3.74, -5.93, -7.79, -9.66]}, "agreement": "The functionals agree on the sign at 300 °C, where they differ by up to 3.05 eV, or 54% of its mean size.", "by_other_methods": {"about": "Enthalpy at 298 K, partly from measurement. The gases and the solid's free atoms are in each method, in Gaussians, with rev-vdW-DF2's vibrations. The atoms condense by their elements' measured enthalpies of sublimation (CRC Handbook, 2000), and a compound forms from its elements in rev-vdW-DF2. It has no spin–orbit coupling, whose lowering of a heavy atom would put deposition further downhill. No rate or simulation uses it. Against the tabulated enthalpies of 12 reductions of gaseous halides and oxides by H₂, the mean absolute error was 0.46 eV (20% of the mean size) in ωB97M-V, 0.55 (23%) in ωB97M(2) and 0.35 (15%) in CCSD(T). So ωB97M-V missed our pass mark (0.5 eV and 15%). On the 26 reactions by which the slabs' methods were checked, the mean absolute error was 0.72 eV (21% of the mean size) in ωB97M-V, 0.85 (25%) in ωB97M(2) and 0.32 (9.4%) in CCSD(T). On the 3 that burn ligands, the mean absolute error was 1.68 eV (2.7% of the mean size) in ωB97M-V, 1.68 (2.7%) in ωB97M(2) and 0.32 (2.1%) in CCSD(T) (on the 1 that gave a value). No scored case had Rh or Ir.", "enthalpy_at_25_°C_eV": {"CCSD(T)": 3.99, "ωB97M-V": 3.31, "ωB97M(2)": 5.05}}}, "doses": [{"dose": "Ru(Me-amd)2(CO)2", "sum": "2 Ru(Me-amd)2(CO)2(g) + 3 Si* → Ru2Si3(s) + 4 CH3NCCH2(g) + 4 CO(g) + 8 H2(g) + 2 C2* + 4 N*", "steps": [{"step": "Ru(Me-amd)2(CO)2(g) → Ru(Me-amd)2(CO)2*", "times": "2", "rev-vdW-DF2": [-1.29, 0.0, 3.6, 3.6, 3.6], "r²SCAN+rVV10": [-1.52, 0.0, 3.6, 3.6, 3.6], "optB88-vdW": [-1.38, 0.0, 3.6, 3.6, 3.6], "RPBE": [1.22, 1.22, -19.2, -16.7, -15.0]}, {"step": "Ru(Me-amd)2(CO)2* → Ru(Me-amd)2(CO)* + CO*", "times": "2", "rev-vdW-DF2": [-2.53, 0.02, 12.3, 12.3, 12.4], "r²SCAN+rVV10": [-2.69, 0.01, 12.5, 12.5, 12.5], "optB88-vdW": [-2.39, 0.02, 12.3, 12.3, 12.4], "RPBE": [-1.85, 0.07, 11.8, 12.0, 12.0], "bonds_at_the_saddle": "Ru–C 2.35 Å", "log10_prefactor": 12.5}, {"step": "Ru(Me-amd)2(CO)* → Ru(Me-amd)(CO)* + Me-amd*", "times": "2", "rev-vdW-DF2": [-0.18, 0.62, 6.6, 7.8, 8.6], "r²SCAN+rVV10": [-0.27, 0.65, 6.2, 7.4, 8.3], "optB88-vdW": [-0.16, 0.55, 7.3, 8.3, 9.0], "RPBE": [-0.59, 0.52, 7.6, 8.6, 9.3], "bonds_at_the_saddle": "Ru–N 2.94 Å", "log10_prefactor": 13.2}, {"step": "Ru(Me-amd)(CO)* → Ru(CO)* + Me-amd*", "times": "2", "rev-vdW-DF2": [0.68, 0.83, 3.8, 5.3, 6.4], "r²SCAN+rVV10": [0.72, 0.93, 2.8, 4.5, 5.7], "optB88-vdW": [0.67, 0.79, 4.3, 5.7, 6.8], "RPBE": [0.41, 0.76, 4.6, 6.0, 7.0], "bonds_at_the_saddle": "Ru–N 3.05 Å", "log10_prefactor": 12.6}, {"step": "Me-amd* → CH3NC(CH3)NCH2* + H*", "times": "4", "rev-vdW-DF2": [0.39, 1.06, 3.1, 4.9, 6.1], "r²SCAN+rVV10": [0.54, 1.07, 3.0, 4.8, 6.1], "optB88-vdW": [0.35, 1.13, 2.4, 4.3, 5.6], "RPBE": [0.47, 1.17, 1.9, 3.9, 5.3], "bonds_at_the_saddle": "C–H 1.58 Å", "log10_prefactor": 14.2}, {"step": "CH3NC(CH3)NCH2* → CH3NC(CH3)NCH* + H*", "times": "4", "rev-vdW-DF2": [0.46, 0.76, 6.3, 7.5, 8.3], "r²SCAN+rVV10": [0.39, 0.68, 7.1, 8.2, 8.9], "optB88-vdW": [0.63, 0.94, 4.3, 5.9, 7.0], "RPBE": [0.71, 1.01, 3.6, 5.3, 6.5], "bonds_at_the_saddle": "C–H 1.61 Å", "log10_prefactor": 14.2}, {"step": "CH3NC(CH3)NCH* → CH3NC(CH3)N* + CH*", "times": "4", "rev-vdW-DF2": [0.14, 0.95, 3.2, 4.9, 6.1], "r²SCAN+rVV10": [0.04, 0.93, 3.5, 5.1, 6.3], "optB88-vdW": [0.11, 0.92, 3.5, 5.2, 6.4], "RPBE": [0.3, 1.06, 2.1, 4.0, 5.4], "bonds_at_the_saddle": "C–N 1.92 Å", "log10_prefactor": 13.3}, {"step": "CH3NC(CH3)N* → CH3CNCH3* + N*", "times": "4", "rev-vdW-DF2": [0.21, 0.54, 6.7, 7.6, 8.3], "r²SCAN+rVV10": [0.32, 0.67, 5.3, 6.5, 7.3], "optB88-vdW": [0.2, 0.45, 7.7, 8.5, 9.0], "RPBE": [0.23, 0.55, 6.6, 7.5, 8.2], "bonds_at_the_saddle": "C–N 1.94 Å", "log10_prefactor": 12.4}, {"step": "CH3CNCH3* → CH3NCCH2* + H*", "times": "4", "rev-vdW-DF2": [0.5, 0.92, 2.6, 4.0, 5.1], "r²SCAN+rVV10": [0.36, 0.85, 3.3, 4.6, 5.6], "optB88-vdW": [0.55, 1.0, 1.7, 3.3, 4.5], "RPBE": [0.92, 1.35, -2.0, 0.3, 1.9], "bonds_at_the_saddle": "C–H 1.65 Å", "log10_prefactor": 12.1}, {"step": "CH3NCCH2* → CH3NCCH2(g)", "times": "4", "rev-vdW-DF2": [1.86, 1.86, 0.3, 3.6, 5.9], "r²SCAN+rVV10": [2.09, 2.09, -2.1, 1.6, 4.2], "optB88-vdW": [1.8, 1.8, 0.9, 4.1, 6.3], "RPBE": [0.51, 0.51, 13.0, 13.1, 13.1], "log10_prefactor": 20.0}, {"step": "Ru(CO)* → Ru* + CO*", "times": "2", "rev-vdW-DF2": [0.25, 0.47, 7.4, 8.2, 8.8], "r²SCAN+rVV10": [0.13, 0.52, 6.9, 7.8, 8.5], "optB88-vdW": [0.26, 0.52, 6.9, 7.8, 8.5], "RPBE": [0.28, 0.7, 5.0, 6.3, 7.1], "bonds_at_the_saddle": "Ru–C 2.37 Å", "log10_prefactor": 12.4}, {"step": "CO* → CO(g)", "times": "4", "rev-vdW-DF2": [1.77, 1.77, -2.3, 0.8, 3.0], "r²SCAN+rVV10": [1.87, 1.87, -3.4, -0.1, 2.2], "optB88-vdW": [1.72, 1.72, -1.7, 1.3, 3.4], "RPBE": [1.4, 1.4, 1.7, 4.1, 5.7], "log10_prefactor": 16.4}, {"step": "CH* → C* + H*", "times": "4", "rev-vdW-DF2": [0.42, 1.08, 3.0, 4.8, 6.1], "r²SCAN+rVV10": [0.34, 1.17, 2.0, 4.0, 5.4], "optB88-vdW": [0.44, 1.0, 3.9, 5.5, 6.7], "RPBE": [0.61, 1.19, 1.8, 3.8, 5.2], "bonds_at_the_saddle": "C–H 1.75 Å", "log10_prefactor": 14.3}, {"step": "2 C* → C2*", "times": "2", "note": "Its top isn't a converged saddle, but is held where a learned potential's was.", "rev-vdW-DF2": [-0.04, 0.5, 2.7, 4.3], "r²SCAN+rVV10": [0.17, 1.46, -2.1, 0.6, 2.5], "optB88-vdW": [-0.14, 1.2, 0.7, 2.9, 4.4], "RPBE": [-0.55, 1.02, 2.6, 4.4, 5.7], "log10_prefactor": 13.4}, {"step": "2 H* → H2*", "times": "8", "rev-vdW-DF2": [0.1, 0.2, 10.9, 11.2, 11.5], "r²SCAN+rVV10": [0.07, 0.17, 11.2, 11.5, 11.7], "optB88-vdW": [0.12, 0.24, 10.4, 10.8, 11.2], "RPBE": [0.05, 0.16, 11.3, 11.6, 11.8], "bonds_at_the_saddle": "H–H 1.32 Å", "log10_prefactor": 12.9}, {"step": "H2* → H2(g)", "times": "8", "rev-vdW-DF2": [0.35, 0.35, 11.5, 12.1, 12.4], "r²SCAN+rVV10": [0.48, 0.48, 10.1, 10.9, 11.4], "optB88-vdW": [0.26, 0.26, 12.5, 12.8, 13.1], "RPBE": [0.13, 0.13, 13.0, 13.1, 13.1], "log10_prefactor": 15.1}, {"step": "Ru* → Ru(s)", "times": "2", "reaction_energy_eV": {"rev-vdW-DF2": -1.86, "r²SCAN+rVV10": -1.65, "optB88-vdW": -1.77, "RPBE": -1.63}}, {"step": "2/3 Ru(s) + Si* → 1/3 Ru2Si3(s)", "times": "3", "reaction_energy_eV": {"rev-vdW-DF2": -1.12, "r²SCAN+rVV10": -1.31, "optB88-vdW": -1.09, "RPBE": -1.26}}]}, {"dose": "SiH4", "sum": "3 SiH4(g) → 6 H2(g) + 3 Si*", "steps": [{"step": "SiH4(g) → SiH4*", "times": "3", "rev-vdW-DF2": [-1.57, 0.0, 5.2, 5.1, 5.1], "r²SCAN+rVV10": [-1.78, 0.0, 5.2, 5.1, 5.1], "optB88-vdW": [-1.37, 0.0, 5.2, 5.1, 5.1], "RPBE": [-0.94, 0.0, 5.2, 5.1, 5.1]}, {"step": "SiH4* → SiH3* + H*, with no saddle by assumption", "times": "3", "note": "Many starts of SiH4* fell apart as they relaxed on the learned potential PET-MAD, so the simulation lets it split and rejoin with no saddle, beside any path that has one. DFT didn't test that.", "reaction_energy_eV": {"rev-vdW-DF2": 0.0, "r²SCAN+rVV10": 0.05, "optB88-vdW": -0.03, "RPBE": 0.03}}, {"step": "SiH3* → SiH2* + H*", "times": "3", "rev-vdW-DF2": [0.3, 0.61, 7.8, 8.9, 9.6], "r²SCAN+rVV10": [0.36, 0.72, 6.7, 7.9, 8.8], "optB88-vdW": [0.3, 0.64, 7.5, 8.6, 9.4], "RPBE": [0.33, 0.67, 7.2, 8.4, 9.2], "bonds_at_the_saddle": "Si–H 3.53 Å", "log10_prefactor": 14.2}, {"step": "SiH2* → SiH* + H*", "times": "3", "rev-vdW-DF2": [0.11, 0.44, 9.3, 10.0, 10.5], "r²SCAN+rVV10": [0.06, 0.43, 9.4, 10.1, 10.6], "optB88-vdW": [0.2, 0.55, 8.2, 9.1, 9.7], "RPBE": [0.21, 0.57, 8.0, 9.0, 9.6], "bonds_at_the_saddle": "Si–H 3.46 Å", "log10_prefactor": 13.9}, {"step": "SiH* → Si* + H*", "times": "3", "rev-vdW-DF2": [0.17, 0.42, 9.6, 10.3, 10.8], "r²SCAN+rVV10": [0.28, 0.58, 8.0, 9.0, 9.7], "optB88-vdW": [0.19, 0.46, 9.2, 9.9, 10.5], "RPBE": [0.26, 0.51, 8.6, 9.5, 10.1], "bonds_at_the_saddle": "Si–H 2.82 Å", "log10_prefactor": 14.0}, {"step": "2 H* → H2*", "times": "6", "values": "as above"}, {"step": "H2* → H2(g)", "times": "6", "values": "as above"}]}, {"dose": "H2", "sum": "10 H2(g) + 2 C2* + 4 N* → 2 C2H4(g) + 4 NH3(g)", "steps": [{"step": "H2(g) → H2*", "times": "10", "rev-vdW-DF2": [-0.35, 0.0, 5.8, 5.7, 5.7], "r²SCAN+rVV10": [-0.48, 0.0, 5.8, 5.7, 5.7], "optB88-vdW": [-0.26, 0.0, 5.8, 5.7, 5.7], "RPBE": [-0.13, 0.0, 4.9, 4.8, 4.8]}, {"step": "H2* → 2 H*", "times": "10", "rev-vdW-DF2": [-0.1, 0.09, 12.7, 12.8, 12.8], "r²SCAN+rVV10": [-0.07, 0.09, 12.7, 12.8, 12.8], "optB88-vdW": [-0.12, 0.12, 12.4, 12.5, 12.6], "RPBE": [-0.05, 0.1, 12.6, 12.7, 12.8], "bonds_at_the_saddle": "H–H 1.32 Å", "log10_prefactor": 13.6}, {"step": "C2* + H* → CHC*", "times": "2", "rev-vdW-DF2": [-0.86, 0.71, 5.2, 6.5, 7.4], "r²SCAN+rVV10": [-0.96, 0.75, 4.8, 6.1, 7.1], "optB88-vdW": [-0.74, 0.66, 5.7, 6.9, 7.7], "RPBE": [-0.86, 0.74, 4.8, 6.2, 7.1], "bonds_at_the_saddle": "C–H 1.50 Å", "log10_prefactor": 12.7}, {"step": "CHC* + H* → CH2C*", "times": "2", "rev-vdW-DF2": [-0.85, 0.59, 6.3, 7.4, 8.2], "r²SCAN+rVV10": [-0.84, 0.6, 6.2, 7.3, 8.1], "optB88-vdW": [-0.92, 0.62, 5.9, 7.1, 7.9], "RPBE": [-0.91, 0.6, 6.2, 7.3, 8.1], "bonds_at_the_saddle": "C–H 1.62 Å", "log10_prefactor": 12.6}, {"step": "CH2C* + H* → CH2CH*", "times": "2", "rev-vdW-DF2": [-0.04, 0.21, 10.4, 10.8, 11.1], "r²SCAN+rVV10": [-0.1, 0.21, 10.5, 10.9, 11.1], "optB88-vdW": [-0.03, 0.25, 10.0, 10.4, 10.8], "RPBE": [-0.08, 0.21, 10.4, 10.8, 11.1], "bonds_at_the_saddle": "C–H 1.62 Å", "log10_prefactor": 12.7}, {"step": "CH2CH* + H* → C2H4*", "times": "2", "rev-vdW-DF2": [-0.3, 0.6, 6.5, 7.6, 8.5], "r²SCAN+rVV10": [-0.23, 0.73, 5.0, 6.5, 7.5], "optB88-vdW": [-0.39, 0.62, 6.3, 7.5, 8.3], "RPBE": [-0.57, 0.48, 7.8, 8.7, 9.4], "bonds_at_the_saddle": "C–H 1.70 Å", "log10_prefactor": 12.9}, {"step": "C2H4* → C2H4(g)", "times": "2", "rev-vdW-DF2": [0.98, 0.98, 6.7, 8.3, 9.5], "r²SCAN+rVV10": [1.08, 1.08, 5.6, 7.4, 8.7], "optB88-vdW": [0.92, 0.92, 7.3, 8.8, 9.9], "RPBE": [0.29, 0.29, 13.0, 13.1, 13.1], "log10_prefactor": 17.0}, {"step": "H* + N* → NH*", "times": "4", "rev-vdW-DF2": [-0.61, 0.78, 4.8, 6.2, 7.2], "r²SCAN+rVV10": [-0.67, 0.83, 4.2, 5.8, 6.8], "optB88-vdW": [-0.62, 0.8, 4.6, 6.0, 7.1], "RPBE": [-0.66, 0.77, 4.9, 6.3, 7.3], "bonds_at_the_saddle": "N–H 1.55 Å", "log10_prefactor": 13.1}, {"step": "NH* + H* → NH2*", "times": "4", "rev-vdW-DF2": [0.02, 1.01, 2.2, 4.1, 5.4], "r²SCAN+rVV10": [0.07, 1.04, 1.9, 3.8, 5.2], "optB88-vdW": [-0.04, 1.05, 1.8, 3.7, 5.1], "RPBE": [-0.22, 0.99, 2.4, 4.2, 5.5], "bonds_at_the_saddle": "N–H 1.40 Å", "log10_prefactor": 13.0}, {"step": "NH2* + H* → NH3*", "times": "4", "rev-vdW-DF2": [-0.46, 0.98, 3.4, 5.1, 6.3], "r²SCAN+rVV10": [-0.5, 1.11, 1.9, 3.9, 5.3], "optB88-vdW": [-0.42, 0.95, 3.7, 5.4, 6.6], "RPBE": [-0.6, 0.87, 4.6, 6.1, 7.2], "bonds_at_the_saddle": "N–H 1.50 Å", "log10_prefactor": 13.7}, {"step": "NH3* → NH3(g)", "times": "4", "rev-vdW-DF2": [0.99, 0.99, 5.8, 7.4, 8.5], "r²SCAN+rVV10": [1.1, 1.1, 4.6, 6.4, 7.7], "optB88-vdW": [0.96, 0.96, 6.1, 7.6, 8.7], "RPBE": [0.51, 0.51, 10.9, 11.6, 12.1], "log10_prefactor": 16.1}]}]}, "competing_reactions": {"fastest_steps_of_each_reactant_and_ligand": {"Ru(Me-amd)2(CO)2*": [{"step": "Ru(Me-amd)2(CO)2* → Ru(Me-amd)2(CO)* + CO*", "values": "as above"}, {"step": "Ru(Me-amd)2(CO)2* → Ru(Me-amd)2(CO)2(g)", "rev-vdW-DF2": [1.29, 1.29, 9.1, 11.3, 12.9], "r²SCAN+rVV10": [1.52, 1.52, 6.7, 9.4, 11.2], "optB88-vdW": [1.38, 1.38, 8.1, 10.6, 12.2], "RPBE": [-1.22, 0.0, 13.0, 13.1, 13.1], "log10_prefactor": 22.7}, {"step": "Ru(Me-amd)2(CO)2* → Ru(Me-amd)(CO)2* + Me-amd*", "note": "Its top isn't a converged saddle, but is held where a learned potential's was.", "rev-vdW-DF2": [-2.64, 0.37, 8.1, 8.8, 9.3], "r²SCAN+rVV10": [-2.81, 0.31, 8.8, 9.3, 9.7], "optB88-vdW": [-2.46, 0.44, 7.4, 8.2, 8.8], "RPBE": [-2.26, 0.69, 4.7, 6.0, 6.9], "log10_prefactor": 12.0}], "SiH4*": [{"step": "SiH4* → SiH3* + H*, with no saddle by assumption", "values": "as above"}, {"step": "SiH4* → SiH3* + H*", "rev-vdW-DF2": [0.0, 0.35, 10.1, 10.7, 11.2], "r²SCAN+rVV10": [0.05, 0.44, 9.2, 9.9, 10.5], "optB88-vdW": [-0.03, 0.36, 10.1, 10.7, 11.2], "RPBE": [0.03, 0.41, 9.6, 10.3, 10.8], "bonds_at_the_saddle": "Si–H 3.26 Å", "log10_prefactor": 13.9}, {"step": "SiH4* → SiH4(g)", "rev-vdW-DF2": [1.57, 1.57, -0.4, 2.4, 4.4], "r²SCAN+rVV10": [1.78, 1.78, -2.7, 0.5, 2.8], "optB88-vdW": [1.37, 1.37, 1.7, 4.2, 5.9], "RPBE": [0.94, 0.94, 6.3, 7.9, 9.1], "log10_prefactor": 16.2}], "H2*": [{"step": "H2* → 2 H*", "values": "as above"}, {"step": "H2* → H2(g)", "values": "as above"}], "Me-amd*": [{"step": "Me-amd* → CH3NC(CH3)NCH2* + H*", "values": "as above"}, {"step": "Me-amd* → CH3CNCH3* + CH3N*", "rev-vdW-DF2": [-0.03, 1.31, -0.7, 1.6, 3.2], "r²SCAN+rVV10": [0.03, 1.29, -0.5, 1.8, 3.4], "optB88-vdW": [-0.03, 1.33, -0.9, 1.4, 3.1], "RPBE": [0.13, 1.72, -5.1, -2.0, 0.1], "bonds_at_the_saddle": "C–N 2.16 Å", "log10_prefactor": 13.1}], "CO*": [{"step": "CO* → CO(g)", "values": "as above"}, {"step": "CO* → C* + O*", "rev-vdW-DF2": [0.97, 2.82, -17.4, -12.3, -8.6], "r²SCAN+rVV10": [0.8, 2.87, -17.9, -12.6, -9.0], "optB88-vdW": [0.95, 2.78, -16.9, -11.9, -8.3], "RPBE": [1.68, 3.33, -22.9, -16.8, -12.5], "bonds_at_the_saddle": "C–O 1.84 Å", "log10_prefactor": 12.5}]}, "the_precursor_alone": {"about": "One dose and purge of the precursor on the clean face at 400 °C, in rev-vdW-DF2's simulation.", "gases_given_off_less_taken_up_per_nm2": {"H2(g)": 8.6, "CO(g)": 3.0, "HCN(g)": 1.9, "Ru(Me-amd)2(CO)2(g)": -1.5, "CH3NCCH2(g)": 1.4, "C2H2(g)": 0.39, "CH3CHNCH3(g)": 0.032}, "left_on_each_nm2": {"N*": 2.6, "C2*": 2.5}, "one_of_its_routes": "3 RuSi(s) + Ru(Me-amd)2(CO)2(g) → Ru4Si3(s) + 2 CH3NCCH2(g) + 2 CO(g) + 4 H2(g) + C2* + 2 N*", "steps": [{"step": "Ru(Me-amd)2(CO)2(g) → Ru(Me-amd)2(CO)2*", "values": "as above"}, {"step": "Ru(Me-amd)2(CO)2* → Ru(Me-amd)2(CO)* + CO*", "values": "as above"}, {"step": "Ru(Me-amd)2(CO)* → Ru(Me-amd)(CO)* + Me-amd*", "values": "as above"}, {"step": "Ru(Me-amd)(CO)* → Ru(CO)* + Me-amd*", "values": "as above"}, {"step": "Me-amd* → CH3NC(CH3)NCH2* + H*", "times": "2", "values": "as above"}, {"step": "CH3NC(CH3)NCH2* → CH3NC(CH3)NCH* + H*", "times": "2", "values": "as above"}, {"step": "CH3NC(CH3)NCH* → CH3NC(CH3)N* + CH*", "times": "2", "values": "as above"}, {"step": "CH3NC(CH3)N* → CH3CNCH3* + N*", "times": "2", "values": "as above"}, {"step": "CH3CNCH3* → CH3NCCH2* + H*", "times": "2", "values": "as above"}, {"step": "CH3NCCH2* → CH3NCCH2(g)", "times": "2", "values": "as above"}, {"step": "Ru(CO)* → Ru* + CO*", "values": "as above"}, {"step": "CO* → CO(g)", "times": "2", "values": "as above"}, {"step": "CH* → C* + H*", "times": "2", "values": "as above"}, {"step": "2 C* → C2*", "values": "as above"}, {"step": "2 H* → H2*", "times": "4", "values": "as above"}, {"step": "H2* → H2(g)", "times": "4", "values": "as above"}, {"step": "Ru* → Ru(s)", "values": "as above"}, {"step": "4 RuSi(s) → Ru4Si3(s) + Si*", "times": "3/4", "reaction_energy_eV": {"rev-vdW-DF2": 1.35, "r²SCAN+rVV10": 1.62, "optB88-vdW": 1.16, "RPBE": 1.5}}, {"step": "4/3 Ru(s) + Si* → 1/3 Ru4Si3(s)", "times": "3/4", "reaction_energy_eV": {"rev-vdW-DF2": -1.29, "r²SCAN+rVV10": -1.57, "RPBE": -1.47}}]}, "by_thermodynamics": {"about": "Each reactant's most favourable overall reaction by itself or with the film, whatever its rate, among the calculated solids and this network's gases, by rev-vdW-DF2's free energy at 300 °C.", "Ru(Me-amd)2(CO)2": {"reaction": "4 RuSi(s) + Ru(Me-amd)2(CO)2(g) → Si3N4(s) + SiO2(s) + 5 Ru(s) + 11/2 C(s) + 9/2 CH4(g)", "electronic energy, and free energy at 200, 300 and 400 °C with each gas at 1 bar, in eV": {"rev-vdW-DF2": [-11.86, -13.18, -13.38, -13.58], "r²SCAN+rVV10": [-12.8, -14.13, -14.33, -14.52], "optB88-vdW": [-13.08, -14.4, -14.61, -14.8], "RPBE": [-9.38, -10.7, -10.91, -11.1]}, "agreement": "The functionals agree on the sign at 300 °C, where they differ by up to 3.70 eV, or 28% of its mean size."}, "SiH4": {"reaction": "2 RuSi(s) + SiH4(g) → Ru2Si3(s) + 2 H2(g)", "electronic energy, and free energy at 200, 300 and 400 °C with each gas at 1 bar, in eV": {"rev-vdW-DF2": [-0.82, -1.31, -1.4, -1.49], "r²SCAN+rVV10": [-0.67, -1.16, -1.25, -1.34], "optB88-vdW": [-0.82, -1.3, -1.39, -1.49], "RPBE": [-0.56, -1.05, -1.14, -1.23]}, "agreement": "The functionals agree on the sign at 300 °C, where they differ by up to 0.26 eV, or 20% of its mean size."}, "H2": "none"}, "decomposition_in_the_gas": {"method": "Single points in Gaussian bases in our DFT code, on PBE0-D3(BJ) structures, for the single steps that a search with the learned potential OrbMol-v2 found likeliest. Saddles have transition-state theory's rates, and bonds that break without one a ceiling, from rejoining at every collision. The rates are for 10 Pa of the vapour in 100 Pa of N2, and are forward ones alone, so less is lost where the products rejoin. Surfaces, chains and routes of several steps aren't counted, and can be far faster. Against 5 measured rates of silanes' and aluminium alkyls' eliminations at high pressure, the rates were off by a mean factor of 18.1 in ωB97M-V, 19.8 in PBE0-D3(BJ) and 86.0 in r²SCAN-D4. As free-energy barriers, in ωB97M-V, 8 differences between them of over 0.2 eV (0.68 on average) were 29% off, and 100% had the right sign. So ωB97M-V missed our pass mark (tenfold, with differences under 50% off and 85% right in sign). No transition metal's rate was checked, nor the slowing at low pressure. These rates aren't in the simulation.", "Ru(Me-amd)2(CO)2": {"fastest_at_400_°C": "Ru(Me-amd)2(CO)2 → Ru(Me-amd)2(CO) + CO", "log10 of a ceiling on the calculated channels' forward rate per second at 200, 300 and 400 °C": {"ωB97M-V": [0.5, 3.6, 5.7], "PBE0-D3(BJ)": [-1.7, 1.6, 4.0], "r²SCAN-D4": [-1.7, 2.1, 3.8], "ωB97M(2)": [-1.5, 2.0, 4.4], "CCSD(T)": [-0.5, 2.7, 5.0]}}, "SiH4": {"fastest_at_400_°C": "SiH4 → SiH2 + H2", "doubts": ["This molecule is one of the check's. At 837 °C and high pressure, ωB97M-V's rate for single molecules is 7.4 times too slow."], "log10 of the calculated channels' forward rate per second at 200, 300 and 400 °C": {"ωB97M-V": [-13.9, -9.4, -6.3], "PBE0-D3(BJ)": [-14.8, -10.2, -6.9], "r²SCAN-D4": [-15.2, -10.5, -7.2], "ωB97M(2)": [-14.9, -10.2, -7.0], "CCSD(T)": [-14.4, -9.8, -6.7]}}, "H2": {"fastest_at_400_°C": "H2 → 2 H", "log10 of a ceiling on the calculated channels' forward rate per second at 200, 300 and 400 °C": {"ωB97M-V": [-39.8, -31.6, -25.8], "PBE0-D3(BJ)": [-38.0, -30.1, -24.5], "r²SCAN-D4": [-39.4, -31.3, -25.6], "ωB97M(2)": [-39.8, -31.6, -25.8], "CCSD(T)": [-40.2, -31.9, -26.1]}}}}, "simulated_growth": {"about": "Simulated every 25 °C. Growth is the metal's atoms a nm² in the last cycle, and counts from 0.15. It's unlimited, as in chemical vapour deposition, if it's over 30 or if a dose of the precursor by itself still deposits over a quarter as much after 200 to 1,900 s of it, on the shared steps, which lack any traps or routes that this cycle's add. That deposit may then still be changing, by tenfold or more. What one reactant deposits otherwise is named at about that share, and etching is a net loss of the metal. Such rates assume an endless supply of gas. Self-limited growth needn't be saturated, since the cycle may clear the residues that stop a reactant by itself. A window is where growth is self-limited, the metal's share of the deposit is within 9 at.% of the film's, the precursor doesn't go on depositing with its residues, and no foreign solid is named. One is named only if it's favoured at the end of every dose (in unlimited growth, of the precursor's), among the elements and the incomplete set of compounds, nearly all binary, that were calculated. The face also has to hold over one atom a nm² of each of its foreign elements, even if only in whole ligands, so a solid may be favoured within a window too. Of several, the one that gains most for each of its atoms is named, though another may be more stable. All four functionals put every checked deposition from a halide, a carbonyl or RuO4 too far uphill, by about half of its enthalpy's mean size, so a lack of growth, or etching, may be false even where they agree.", "doubt": "Any metal from the precursor by itself grows at this compound face's rates, though it would soon cover the face, so such growth may be false. The precursor's carbon has no sink in the model's main runs, so any that stays shuts the face, and limits the growth by assumption. A lack of deposition by the precursor alone, or a window's upper end, is therefore no sign that it's stable. In the other limit, if its carbon can also become graphite with no barrier, which may be too easy, the precursor alone first goes on depositing at 425 °C in rev-vdW-DF2. Only bare C atoms and chains become graphite, so any other fragments can jam the face, and delay that by over 100 K. Near or below the simulated amounts of NH* and N*, DFT's layers rebuild the face or react, so their saturation is unsure, and a real face may go on reacting.", "rev-vdW-DF2": {"outcomes": {"50 to 200 °C": "no growth of RuSi, with solid Si3N4 favoured", "225 to 325 °C": "self-limited growth, off the film's composition, with solid Si3N4 favoured", "350 to 400 °C": "self-limited growth, off the film's composition", "425 °C": "unlimited growth, off the film's composition, with solid C favoured", "450 to 575 °C": "unlimited growth, off the film's composition, with solid C favoured; the precursor by itself deposits more if its residues can form RuC (which is unstable to its elements at 300 °C, and so stands for an impure film)", "600 to 650 °C": "unlimited growth, off the film's composition, with solid C favoured"}, "°C": [100, 150, 200, 250, 300, 350, 400], "Ru in a cycle": [0, 0.021, 0.12, 0.43, 0.88, 1.3, 1.5], "Si in a cycle": [0.0068, 0.032, 0.17, 0.65, 1.3, 1.9, 2.2], "Ru from the precursor alone, with no sink for its carbon": [0.02, 0.0058, 0, 0.0084, 0.015, 0.029, 0.21], "Ru from the precursor alone, if its residues can form solids, and its carbon graphite, with no barrier": [0.02, 0.0059, 0.008, 0, 0, 0.012, 0.11], "still_changing_in_the_last_cycle": "100 °C", "earlier_cycles_that_did_grow_where_the_last_doesn't,_if_ten_or_more": {"125 °C": 10}, "C left in broken ligands by its first dose": [4.6, 7.1, 4.8, 5.2, 5.4, 5.3, 5.1], "at_200_°C_where_the_cycles_give_no_growth": {"left_on_each_nm2": {"Si*": 14, "N*": 7.0, "NH*": 0.82}, "most_limiting_step": "NH2* + H* → NH3*, in the dose and purge of H2. Its barrier on the bare face is 0.98 eV. Made ten times faster both ways, it raises the growth a few cycles later from 0.12 to 0.73, the most of 34 tried that pile up no residue. Over the last 20 of 200 more cycles the mean growth is 0.74 with that haste, and 0.12 without."}}, "r²SCAN+rVV10": {"outcomes": {"50 to 250 °C": "no growth of RuSi, with solid Si3N4 favoured", "275 to 400 °C": "self-limited growth, off the film's composition, with solid Si3N4 favoured", "425 to 450 °C": "self-limited growth, off the film's composition", "475 to 525 °C": "unlimited growth, off the film's composition, with solid C favoured", "550 to 650 °C": "unlimited growth, off the film's composition, with solid C favoured; the precursor by itself deposits more if its residues can form RuC (which is unstable to its elements at 300 °C, and so stands for an impure film)"}, "°C": [100, 150, 200, 250, 300, 350, 400], "Ru in a cycle": [0.012, 0, 0.02, 0.094, 0.34, 0.78, 1.3], "Si in a cycle": [0.018, 0, 0.03, 0.14, 0.51, 1.2, 2.0], "Ru from the precursor alone, with no sink for its carbon": [0, 0, 0, 0.0079, 0.018, 0.013, 0.022], "Ru from the precursor alone, if its residues can form solids, and its carbon graphite, with no barrier": [0, 0, 0, 0.017, 0, 0, 0.011], "earlier_cycles_that_did_grow_where_the_last_doesn't,_if_ten_or_more": {"125 °C": 12}, "C left in broken ligands by its first dose": [4.5, 6.8, 6.5, 4.8, 5.1, 5.0, 4.5], "at_250_°C_where_the_cycles_give_no_growth": {"left_on_each_nm2": {"Si*": 15, "N*": 7.3, "NH*": 0.69}, "most_limiting_step": "NH2* + H* → NH3*, in the dose and purge of H2. Its barrier on the bare face is 1.11 eV. Made ten times faster both ways, it raises the growth a few cycles later from 0.094 to 0.69, the most of 31 tried that pile up no residue. Over the last 20 of 200 more cycles the mean growth is 0.7 with that haste, and 0.094 without."}}, "optB88-vdW": {"outcomes": {"50 to 200 °C": "no growth of RuSi, with solid Si3N4 favoured", "225 to 325 °C": "self-limited growth, off the film's composition, with solid Si3N4 favoured", "350 to 425 °C": "self-limited growth, off the film's composition", "450 °C": "unlimited growth, off the film's composition, with solid C favoured", "475 to 500 °C": "unlimited growth, off the film's composition, with solid Si3N4 favoured", "525 to 575 °C": "unlimited growth, off the film's composition, with solid C favoured", "600 to 650 °C": "unlimited growth, off the film's composition, with solid C favoured; a dose converts or removes nearly all of the main solid within reach, so the amounts may depend on that assumed depth"}, "°C": [100, 150, 200, 250, 300, 350, 400], "Ru in a cycle": [0, 0.0054, 0.12, 0.51, 1.3, 1.7, 1.8], "Si in a cycle": [0, 0.0081, 0.18, 0.77, 2.0, 2.5, 2.7], "Ru from the precursor alone, with no sink for its carbon": [0.027, 0.012, 0.013, 0.0098, 0.0059, 0.016, 0.097], "Ru from the precursor alone, if its residues can form solids, and its carbon graphite, with no barrier": [0.028, 0.018, 0.012, 0.011, 0.0064, 0, 0.076], "still_changing_in_the_last_cycle": "150 °C", "earlier_cycles_that_did_grow_where_the_last_doesn't,_if_ten_or_more": {"100 °C": 12, "175 °C": 10, "200 °C": 11}, "C left in broken ligands by its first dose": [4.6, 8.1, 5.0, 4.3, 4.3, 4.7, 4.8], "at_200_°C_where_the_cycles_give_no_growth": {"left_on_each_nm2": {"Si*": 14, "N*": 6.5, "NH*": 2.0}, "most_limiting_step": "NH2* + H* → NH3*, in the dose and purge of H2. Its barrier on the bare face is 0.95 eV. Made ten times faster both ways, it raises the growth a few cycles later from 0.12 to 0.74, the most of 29 tried that pile up no residue. Over the last 20 of 200 more cycles the mean growth is 0.75 with that haste, and 0.12 without."}}, "RPBE": {"outcomes": {"50 to 650 °C": "no growth of RuSi"}, "°C": [100, 150, 200, 250, 300, 350, 400], "Ru in a cycle": [0, 0, 0, 0, 0, 0, 0], "Si in a cycle": [0, 0, 0, 0, 0, 0, 0], "Ru from the precursor alone, with no sink for its carbon": [0, 0, 0, 0, 0, 0, 0], "Ru from the precursor alone, if its residues can form solids, and its carbon graphite, with no barrier": [0, 0, 0, 0, 0, 0, 0], "C left in broken ligands by its first dose": [0, 0, 0, 0, 0, 0, 0], "at_400_°C_where_the_cycles_give_no_growth": {"left_on_each_nm2": {"Si*": 14}}}, "rev-vdW-DF2, if every adsorbate crowds every other": {"50 to 100 °C": "no growth of RuSi", "125 to 300 °C": "no growth of RuSi, with solid Si3N4 favoured", "325 to 450 °C": "no growth of RuSi", "475 to 550 °C": "no growth of RuSi; the precursor by itself deposits more if its residues can form RuC (which is unstable to its elements at 300 °C, and so stands for an impure film)", "575 to 650 °C": "no growth of RuSi"}}, "one_simulated_cycle": {"about": "Cycle 18 of rev-vdW-DF2's simulation at 325 °C, on each nm². Only the largest amounts are given.", "doses": [{"dose": "Ru(Me-amd)2(CO)2", "gases_given_off_less_taken_up": {"H2(g)": 6.3, "CO(g)": 2.2, "HCN(g)": 1.3, "Ru(Me-amd)2(CO)2(g)": -1.1, "CH3NCCH2(g)": 1.0, "C2H2(g)": 0.24, "CH3CHNCH3(g)": 0.038}, "left_after_its_purge": {"Si*": 13, "N*": 4.0, "C2*": 1.6, "CHC*": 0.42}, "change_in_solids": {"Ru2Si3(s)": 0.56}}, {"dose": "SiH4", "gases_given_off_less_taken_up": {"H2(g)": 3.4, "SiH4(g)": -1.7, "HCN(g)": 0.055, "C2H2(g)": 0.046}, "left_after_its_purge": {"Si*": 14, "N*": 3.9, "C2*": 1.8, "CHC*": 0.21}, "change_in_solids": {}}, {"dose": "H2", "gases_given_off_less_taken_up": {"H2(g)": -7.0, "NH3(g)": 2.1, "C2H4(g)": 2.0, "CH4(g)": 0.01}, "left_after_its_purge": {"Si*": 14, "N*": 1.8}, "change_in_solids": {}}]}, "simulated_window_up_to_400_°C": {"rev-vdW-DF2": "none", "r²SCAN+rVV10": "none", "optB88-vdW": "none", "RPBE": "none", "agreement": "No functional has one.", "rev-vdW-DF2, if every adsorbate crowds every other": "none", "self-limited growth, without the window's other conditions": {"rev-vdW-DF2": "225 to 400 °C", "r²SCAN+rVV10": "275 to 400 °C", "optB88-vdW": "225 to 400 °C", "RPBE": "none"}}}